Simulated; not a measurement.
{"formula": "SrGa2Si2O8", "space_group": "P2_1/c", "property": "Bader charges", "method": {"name": "r²SCAN, with Bader's analysis of the density", "program": "our DFT code", "known_error": "In our tests on over 100 crystals, our DFT code's and VASP's mean charges of an element differed by 0.01 e in the median, and by about 0.3 e at most, in perchlorates, where our DFT code's match a calculation with all the electrons."}, "notes": ["A Bader charge is not an oxidation state: in a salt it's usually smaller, and in an alloy it also counts how the atoms share the space.", "Our own script averages the atoms' charges, and gives any maximum of the density on a bond between two like atoms of a non-metal or metalloid to those atoms.", "The remaining notes are on the crystal's structure and ground state.", "The gap in r²SCAN is typically 20 to 30% too narrow, by our tests."], "caution": "The crystal's structure or ground state is in some doubt; see the notes after the results.", "structure": {"cell": {"a": 8.406, "b": 9.512, "c": 9.01, "beta": 90.72}, "sites": [["Sr", "4e", 0.2484, 0.0865, 0.1113], ["Ga", "4e", 0.0731, 0.6902, 0.0534], ["Ga", "4e", 0.4305, 0.0747, 0.7282], ["Si", "4e", 0.0595, 0.0817, 0.7435], ["Si", "4e", 0.4463, 0.7008, 0.062], ["O", "4e", 0.0115, 0.0689, 0.3098], ["O", "4e", 0.0593, 0.6285, 0.6232], ["O", "4e", 0.0635, 0.1932, 0.6074], ["O", "4e", 0.2365, 0.0741, 0.8197], ["O", "4e", 0.2747, 0.6441, 0.0067], ["O", "4e", 0.4261, 0.1965, 0.5727], ["O", "4e", 0.4382, 0.6363, 0.6193], ["O", "4e", 0.4842, 0.0985, 0.3058]], "relaxed_in": "r²SCAN", "starting_structure": "a calculated one from the Materials Project"}, "values": {"mean_charges_e": {"Sr": 1.72, "Ga": 1.99, "Si": 3.32, "O": -1.54}, "mean_basin_volumes_Å3": {"Sr": 17.9, "Ga": 8.7, "Si": 2.8, "O": 17.2}}, "ground_state": {"method": "r²SCAN", "program": "our DFT code", "energy_above_hull_meV_per_atom": 0, "magnetic_order": "none"}, "notes_on_the_results": {"notes": ["The remaining notes are on the crystal's structure and ground state.", "Learned potentials relaxed some other structures of this formula and put them higher, and DFT didn't calculate them, so one may still be lower."]}, "run_times": {"this_property": ["Our DFT code, r²SCAN single point with Bader charges (52 atoms, 54 k-points): 40 s on 16 vCPUs (AMD EPYC)."]}}